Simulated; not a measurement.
{"property": "how strain changes a point defect's energies", "host": "L1₂ Al3Sc", "formula": "Al3Sc", "defect": "Re on a site of Al", "symbol": "Re_Al", "method": "Plane-wave PAW DFT, in a supercell of 108 sites with 6×6×6 k-points, Methfessel–Paxton smearing of 0.2 eV and the defect's own symmetry, at 0 K and without vibrations, dispersion or spin–orbit coupling. It started on that site and was rattled and relaxed, and no other site was searched. PBEsol relaxed the atoms to 0.005 eV/Å without strain, and to 0.01 at each strain of the series. r²SCAN and RPBE each moved the atoms again, without strain. Each method has its own lattice and elastic constants, and its cutoff's middle is 390 eV in PBEsol, 450 eV in r²SCAN and 390 eV in RPBE. Each relaxed cell was searched for lower electronic states of that symmetry. A strained one starts from the unstrained structure and magnetic order, so another form may come lower under strain. Dipoles come from the stress less the perfect supercell's, averaged over the defect's own symmetry.", "known_error": "On about 4×4×4 k-points the main method (PBEsol, or RPBE in Fe, Co and Ni) missed 63 measured volumes of solutes and vacancies in elemental metals by just over 25% of their mean size on average, with every clear sign right, which narrowly fails a mark that was set beforehand. It was worst in iron and for both vacancies that were checked, whose contractions came out about twice the measured ones. No compound was checked. The series' departures from straight lines depend on the k-mesh, and are unsure.", "definitions": "Strain and stress are positive in tension. The conventional cell's a lies along x and its b in the plane of x and y, and tensors are listed as xx, yy, zz, yz, xz and xy. The elastic dipole is minus the formation energy's slope in the strain, with the atoms' chemical potentials fixed. The relaxation volume is that energy's slope in the pressure, where 1 Å³ is 6.24 meV/GPa. It's the crystal's change of volume at a fixed number of sites. An atom's listed neighbours are only its nearest, and may leave out bonds that are over about a tenth longer. Under biaxial strain the crystal is a film on the named plane with a free face, and under uniaxial stress a bar along the named direction with free sides, both by linear elasticity. Slopes are for the printed orientation under each equivalent plane or direction. The series takes at each sign the one that lowers the energy most, as if the defect could turn.", "notes": [], "host_crystal": {"space_group": "Pm-3m", "a_b_c_Å": {"PBEsol": [4.071, 4.071, 4.071], "r²SCAN": [4.086, 4.086, 4.086], "RPBE": [4.138, 4.138, 4.138]}, "volume_per_atom_Å3": {"PBEsol": 16.87, "r²SCAN": 17.06, "RPBE": 17.71}, "bulk_modulus_GPa": {"PBEsol": 92, "r²SCAN": 94, "RPBE": 83}, "elastic_constants_in_PBEsol_GPa": {"C11": 192, "C12": 42, "C44": 78}}, "structure_in_PBEsol": {"point_group_within_0.04_Å": "4/mmm", "in_words": "One Re has 8 Al at 2.76 Å and 4 Sc at 2.89 Å, and lies on a site of Al, which in the perfect crystal has 12 neighbours at a mean 2.88 Å.", "nearest_atoms_Å": ["Re 0.00 0.00 0.00", "Al 1.97 -1.94 0.00", "Al 1.97 0.00 -1.94", "Al 1.97 0.00 1.94", "Al -1.97 -1.94 0.00", "Al -1.97 0.00 -1.94", "Al 1.97 1.94 0.00", "Al -1.97 0.00 1.94", "Al -1.97 1.94 0.00", "Sc 0.00 -2.05 -2.05", "Sc 0.00 -2.05 2.05", "Sc 0.00 2.05 -2.05", "Sc 0.00 2.05 2.05"]}, "Bader_charges_and_volumes_in_PBEsol": "Re -2.92 e and 29.8 Å³; the perfect host's Al -0.36 e and 18.4 Å³; the perfect host's Sc +1.09 e and 12.2 Å³", "elastic_dipole_eV": {"PBEsol": [0.8, -1.6, -1.6, 0.0, 0.0, 0.0], "r²SCAN": [1.4, -1.6, -1.6, 0.0, 0.0, 0.0], "RPBE": [0.7, -1.5, -1.5, 0.0, 0.0, 0.0]}, "relaxation_volume_Å3": {"PBEsol": -1.3, "r²SCAN": -1.1, "RPBE": -1.4}, "slopes_of_the_formation_energy": {"meV_per_%_of_biaxial_strain": {"(0 0 1), (0 1 0)": {"PBEsol": 0, "r²SCAN": -4, "RPBE": 1}, "(1 0 0)": {"PBEsol": 35, "r²SCAN": 38, "RPBE": 32}}, "meV_per_%_of_strain_under_uniaxial_stress": {"[1 0 0]": {"PBEsol": -14, "r²SCAN": -19, "RPBE": -12}, "[0 1 0], [0 0 1]": {"PBEsol": 14, "r²SCAN": 16, "RPBE": 13}}}, "agreement_of_the_methods": "Each of the defect's volumes and slopes has 3 methods. Of the 4 that aren't close to zero, they agree on every sign, and their range is a median 21% of the largest size.", "series_in_PBEsol": {"hydrostatic_pressure": {"volume_change_%": [-1.5, 0.0, 1.5], "pressure_GPa": [1.42, 0.0, -1.33], "defect": {"change_in_formation_energy_meV": [-10, 0, 12], "mean_distance_from_Re_to_its_8_nearest_Al_Å": [2.752, 2.761, 2.769]}}, "biaxial_strain_on_(0 0 1)_unless_another_is_named": {"strain_%": [-2.0, -1.0, 0.0, 1.0, 2.0], "stress_GPa": [-4.75, -2.26, 0.0, 2.05, 3.88], "volume_change_per_unit_strain": 1.56, "defect": {"plane": ["(1 0 0)", "(1 0 0)", null, "(0 0 1)", "(0 0 1)"], "change_in_formation_energy_meV": [-87, -40, 0, -1, -4], "mean_distance_from_Re_to_its_8_nearest_Al_Å": [2.764, 2.762, 2.761, 2.775, 2.789]}}, "uniaxial_stress_along_[1 0 0]_unless_another_is_named": {"strain_%": [-1.0, 0.0, 1.0], "stress_GPa": [-1.79, 0.0, 1.74], "volume_change_per_unit_strain": 0.64, "defect": {"direction": ["[0 1 0]", null, "[1 0 0]"], "change_in_formation_energy_meV": [-17, 0, -16], "mean_distance_from_Re_to_its_8_nearest_Al_Å": [2.762, 2.761, 2.773]}}}, "run_times": ["PBEsol relaxation, in the DFT code (108 atoms): 30 s on 32 vCPUs (AMD EPYC 9755).", "PBEsol relaxation and search for lower states of the perfect supercell, in the DFT code (108 atoms): 32 s on 32 vCPUs (AMD EPYC).", "PBEsol relaxation and search for lower states, in the DFT code (108 atoms): 156 s on 32 vCPUs (AMD EPYC).", "PBEsol relaxations and searches for lower states under strain of the perfect supercell, in the DFT code, 5 runs (108 atoms): 64 to 221 s each on 32 vCPUs (AMD EPYC).", "PBEsol relaxations and searches for lower states under strain, in the DFT code, 3 runs (108 atoms): 294 to 1,503 s each on 32 vCPUs (AMD EPYC, AMD EPYC 9755).", "r²SCAN relaxation and search for lower states of the perfect supercell, in the DFT code (108 atoms): 53 s on 32 vCPUs (AMD EPYC).", "r²SCAN relaxation and search for lower states, in the DFT code (108 atoms): 658 s on 32 vCPUs (AMD EPYC 9755).", "RPBE relaxation and search for lower states of the perfect supercell, in the DFT code (108 atoms): 46 s on 32 vCPUs (AMD EPYC).", "RPBE relaxation and search for lower states, in the DFT code (108 atoms): 485 s on 32 vCPUs (Intel Xeon)."]}